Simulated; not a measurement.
{"formula": "Hg3MnO2F6", "space_group": "P-3m1", "property": "magnetocrystalline anisotropy and orbital moments", "method": {"name": "r²SCAN with spin–orbit coupling, in the projected form, by second variation", "program": "dft", "known_error": "On insulators with first-row d³ or high-spin d⁵ ions in our tests, it missed the measured anisotropy by up to 0.35 meV per magnetic atom. On eight of those in the DFT code, second variation missed by up to 0.13 meV, which was half of that crystal's measured value, and gave the wrong sign for one with a tiny anisotropy. r²SCAN has no unique form for spins that can tilt. On 60 random magnets with small cells, in the DFT code but with older PAW data and coarser k-meshes, the spin–orbit part in its multicollinear form, which we trust less, differed from the projected form's by a median of 21%, and had the other sign for 6. In the projected form, second variation came within 10% of self-consistent runs for 56 of the 58 of those that had both."}, "notes": ["In the calculated order, spins are opposed in all of the Mn–Mn pairs at 4.75 Å and in none at 6.80 Å. The real crystal's pattern can be another.", "Spin–orbit coupling is added to the collinear state by second variation. In r²SCAN the spin moments within atomic spheres are Mn ±2.45 μB. This calculation leaves out the U, so its moments and gap differ from the ground state's. Without spin–orbit coupling, and on a rough k-mesh, the gap is about 2.6 eV.", "With so heavy an element, second variation can be a third off a self-consistent result.", "The anisotropy is for 0 K, and includes the dipolar energy. We haven't tested the orbital moments against measurements.", "The remaining notes are on the crystal's structure and ground state.", "In our tests on five chlorides and bromides, the gap in r²SCAN with a U was up to 1.5 eV too narrow. We have tested no fluoride, whose gap may be several eV too narrow.", "r²SCAN+U+rVV10 can choose the wrong magnetic order, or give one to a crystal that really has none."], "caution": "Some of these results are doubtful; see the notes after them.", "structure": {"cell": {"a": 6.796, "c": 4.747}, "sites": [["Hg", "3e", 0.5, 0, 0], ["Mn", "1b", 0, 0, 0.5], ["O", "2d", "1/3", "2/3", 0.1258], ["F", "6i", 0.1272, 0.8728, 0.7157]], "relaxed_in": "r²SCAN+U+rVV10 (U = 1.7 eV on Mn)", "starting_structure": "a guess, made by putting other elements into another crystal's structure, and relaxing or resizing it with learned potentials"}, "values": {"anisotropy_constant_MJ_per_m3": -0.042, "anisotropy_energy_meV_per_magnetic_atom": -0.05, "easy_plane_at_right_angles_to": "c", "direction_is_clear_of_the_known_error": false, "orbital_moments_μB": {"spins along c": {"Mn": -0.018}, "spins along a": {"Mn": -0.019}}}, "ground_state": {"method": "r²SCAN+U+rVV10", "program": "dft", "energy_above_hull_meV_per_atom": 22, "magnetic_order": "antiferromagnetic"}, "notes_on_the_results": {"notes": ["The spins come out lying in the plane at right angles to c. Along c they cost 0.050 meV per magnetic atom more, so K = −0.042 MJ/m³. K is less than semilocal functionals usually miss by in an insulator, so which direction is easier isn't settled.", "In meV per magnetic atom, the energy along a less that along c is made of −0.0318 from spin–orbit coupling in second variation and −0.0181 from the dipolar fields between the atoms (without a sample's shape). Half the change in each element's spin–orbit energy is Hg −0.0363, Mn −0.0017, O +0.0010, F +0.0029. That splits what two elements cause together equally between them, and would add up to the first part if second order were exact.", "Orbital moments are means over a site's atoms, projected on orthogonalised (Löwdin) atomic orbitals, in second variation, and positive where parallel to the atom's spin.", "The dipolar part is summed over the spin density of the run without spin–orbit coupling. It leaves out each atom's field on itself, taking an atom to be all the points that lie nearest to it. With touching spheres as the atoms, it would be −0.0163 meV per magnetic atom, in place of −0.0181.", "In its projected form, r²SCAN sees the spin density only along the direction that is being tested, so a tilt of the spins away from that direction has no exchange field.", "The finest k-mesh has 288 points, with a smearing of 0.05 eV. The directions are compared by their free energies at that smearing. The PAW data and the cutoff, of 627 eV, are the defaults of the DFT code.", "The remaining notes are on the crystal's structure and ground state.", "The crystal lies 22 meV per atom above another structure of this formula, one from our own calculations in space group R-3m."]}, "run_times": {"this_property": ["r²SCAN single point (24 atoms, 36 k-points, spin-polarised): 21 s on 8 vCPUs (Intel Xeon).", "NumPy and SciPy, dipolar sum over the spin density: 14 s on 8 vCPUs (Intel Xeon).", "r²SCAN single point with force-theorem magnetic anisotropy, continued from the converged state, 2 runs (24 atoms, 36 k-points, spin-polarised): 69 s and 2.9 min (288-point k-mesh for the non-self-consistent bands) on 8 vCPUs (Intel Xeon).", "Together these used 37 vCPU-minutes."]}}